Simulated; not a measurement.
{"formula": "La2Pd3AuSn2", "space_group": "P3m1", "property": "surface energy and work function", "of": {"face": "(0 0 0 1)", "terminations": ["Au, with La at 1.48 Å beneath it as cut", "Sn, with Pd at 0.48 Å beneath it as cut"]}, "method": {"name": "r²SCAN on a slab", "program": "dft", "known_error": "In our r²SCAN tests, work functions were 0.2 eV too low on average and up to 0.7 (37 faces of 16 crystals), and five elements' mean surface energies within 21% of measurement; compounds' are untested."}, "notes": ["The surface stress is rough: in our test on one face of a metal, it went from 0.8 to 1.9 N/m with the mesh and the thickness.", "The cut breaks 15.7 Au–Sn (2.95 Å), 15.7 Pd–Au (3.16 Å), 5.2 La–Au (3.26 Å) and 5.2 La–Pd (3.10 Å) bonds per nm², for the two new faces together.", "The slab's two sides differ, so its energy and stress are their means, and any pair of numbers is in the order of the terminations.", "The slab is bare and stoichiometric. A learned potential (PET-OMat) chose its cut and starting positions, from which r²SCAN relaxed it, with its middle held. A reconstruction may have been missed, and no other thickness was tried.", "The values leave out spin–orbit coupling."], "structure": {"cell": {"a": 4.704, "c": 9.442}, "sites": [["La", "1a", 0, 0, 0], ["La", "1b", "1/3", "2/3", 0.4977], ["Pd", "1a", 0, 0, 0.3142], ["Pd", "1a", 0, 0, 0.6719], ["Pd", "1b", "1/3", "2/3", 0.1729], ["Au", "1b", "1/3", "2/3", 0.843], ["Sn", "1c", "2/3", "1/3", 0.255], ["Sn", "1c", "2/3", "1/3", 0.7223]], "relaxed_in": "r²SCAN", "starting_structure": "a calculated one from the Open Quantum Materials Database", "slab": {"atoms": 16, "thickness_A": 18.9, "surface_cell": {"a": 4.7, "b": 4.7, "gamma": 120.0}}}, "values": {"mean_surface_energy_J_per_m2": 0.99, "work_function_eV": [4.11, 4.55], "mean_tensile_surface_stress_averaged_over_directions_N_per_m": 1.0, "outer_atoms_move_out_from_slab_middle_A": [{"Au": -0.05}, {"Sn": -0.2}]}, "ground_state": {"method": "r²SCAN", "program": "dft", "energy_above_hull_meV_per_atom": 44, "magnetic_order": "none"}, "notes_on_the_results": {"notes": ["Another cut of this face gives 1.01 J/m², as the mean of its two sides."]}, "run_times": {"this_property": ["The learned potential PET-OMat, first guess at the structure, which DFT may not use (8 atoms): 9 s on 4 vCPUs (AMD EPYC).", "The learned potential PET-OMat, screening and relaxations of candidate slabs, 3 runs (at most 112 atoms): from 59 s (1 face) to 3.7 min (12 faces) on 16 vCPUs (AMD EPYC), summing to 5.8 min.", "r²SCAN relaxation in a fixed cell, 6 runs (cell with vacuum): from 16 s (16 atoms, 64 k-points, 5 steps) to 7.2 min (48 atoms, 16 k-points, 6 steps) on 16 vCPUs (Intel Xeon), summing to 20 min.", "r²SCAN single point, 11 runs: from 25 s (16 atoms, 144 k-points, cell with vacuum) to 4.3 min (48 atoms, 36 k-points, cell with vacuum) on 16 vCPUs (Intel Xeon), summing to 26 min.", "r²SCAN single point (8 atoms, 1,008 k-points): 34 s on 4 vCPUs (Intel Xeon).", "Together these used 14 vCPU-hours.", "These runs were for 6 cuts of its faces together."]}}